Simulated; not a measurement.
{"formula": "CsRhUSe3", "space_group": "Cmcm", "property": "relaxed structure and formation energy", "method": {"name": "r²SCAN+rVV10", "program": "dft", "known_error": "On compounds of Pa to Cm in our tests, with or without rVV10, it missed over 50 measured formation enthalpies by 0.07 to 0.08 eV per atom and 147 volumes by 2.2% on average. Its competing phases and elements may have used any of our builds. Put on one zero, their energies agreed within 0.13 meV per atom in nine of ten, but about one magnetic run in fifty ended in another state."}, "notes": ["A learned potential took the relaxation's first steps, and DFT finished it. No distortion of lower symmetry was looked for, except any that an order of spins or orbitals brings, so the crystal may be unstable against one.", "The values with spin–orbit coupling rest on a further run, with no atom moved and the spins started along c. All the others leave it out. With Pa to Cm we haven't tested the coupling's effect on the formation energy against measurement, and it can differ much between functionals and between programs.", "The hull is built from a list of measured and predicted phases of these elements, in the same method. Most of those were relaxed by a learned potential and then loosely by DFT, which in a few left the potential's cell as it was.", "In our tests the cohesive energies of 22 transition metals missed by 0.4 eV per atom on average, and a compound carries its elements' errors in proportion.", "In our tests the cohesive energies of Th to Cm missed by up to 1 eV per atom.", "The states at the Fermi level are averaged over about 0.1 eV.", "A label such as Se1 counts that element's sites, in the structure's order.", "The formation energy is relative to bcc Cs, fcc Rh, α-U and trigonal Se.", "Our list of phases has no other structure of this formula, so none was compared.", "A partly filled 5f shell has several states in r²SCAN, and a calculation can end in one that is up to 0.1 eV per atom above the lowest, with another gap and another ranking of the magnetic orders.", "The moments on uranium are the spins alone, without the orbital moment, which opposes the spin and is usually as large or larger. The real moments on uranium, and their order, may be quite different, or they may vanish.", "Uranium has no stable isotope, so this crystal is radioactive.", "r²SCAN puts the filled 5f levels of uranium too high and the empty ones too low, which can close a gap.", "r²SCAN+rVV10 can give a metal moments that are too large, or that the real one lacks, and can choose the wrong order."], "caution": "Some of these results are doubtful; see the notes after them.", "values": {"formation_energy_eV_per_atom": -1.236, "energy_above_hull_meV_per_atom": 29, "cohesive_energy_eV_per_atom": 4.69, "band_gap_eV": 0.0, "states_at_fermi_level_per_eV_per_atom": 0.33, "unenhanced_sommerfeld_coefficient_mJ_per_K2_per_mol_of_atoms": 0.78, "density_g_per_cm3": 7.16, "volume_Å3_per_atom": 27.46, "magnetic_order": "antiferromagnetic", "kind_of_order_is_decided_in_this_method": false, "net_moment_μB_per_formula_unit": 0.0, "formation_energy_with_spin_orbit_eV_per_atom": -1.246, "band_gap_with_spin_orbit_eV": 0.0, "states_at_fermi_level_with_spin_orbit_per_eV_per_atom": 0.37, "dimensions_of_bonding": 3, "is_polar": false, "nearest_neighbours_Å": {"Rh–Se": 2.44, "U–Se": 2.8, "Cs–Se": 3.56}, "neighbours": {"Cs": "8 Se (2 at 3.56, 4 at 3.57 and 2 at 3.77 Å)", "Rh": "4 Se (2 at 2.44 and 2 at 2.53 Å) and 4 U at 3.28 Å [RhSe₄ tetrahedron, angles 104 to 112°]", "U": "6 Se (2 at 2.80 and 4 at 2.83 Å) and 4 Rh at 3.28 Å [USe₆ octahedron, angles 85 to 95°]", "Se1": "2 Rh at 2.44 Å (104° apart), 2 U at 2.80 Å and 2 Cs at 3.56 Å", "Se2": "1 Rh at 2.53 Å, 2 U at 2.83 Å and 3 Cs (2 at 3.57 and 1 at 3.77 Å)"}, "shortest_distances_of_other_pairs_Å": {"Cs–Cs": 3.83, "Rh–Rh": 3.83, "U–U": 3.83}, "lowest_mixture_of_other_formulas": [{"formula": "Cs2U2Se5", "space_group": "Cmce", "share_of_atoms": 0.75, "formation_energy_eV_per_atom": -1.59, "structure_is_from": "Alexandria"}, {"formula": "Rh2Se3", "space_group": "Pbcn", "share_of_atoms": 0.139, "formation_energy_eV_per_atom": -0.523, "structure_is_from": "the Materials Project"}, {"formula": "Rh", "share_of_atoms": 0.111}], "energy_above_that_mixture_meV_per_atom": 29}, "structure": {"cell": {"a": 3.834, "b": 16.452, "c": 10.446}, "sites": [["Cs", "4c", 0, 0.2563, 0.25], ["Rh", "4c", 0, 0.53, 0.25], ["U", "4a", 0, 0, 0], ["Se", "4c", 0, 0.9384, 0.25], ["Se", "8f", 0, 0.3784, 0.5551]], "relaxed_in": "r²SCAN+rVV10", "before_relaxation": {"source": "a calculated one from the Alexandria database", "space_group": "Cmcm", "cell": {"a": 3.902, "b": 16.695, "c": 10.479}, "sites": [["Cs", "4c", 0, 0.2539, 0.25], ["Rh", "4c", 0, 0.529, 0.25], ["U", "4a", 0, 0, 0], ["Se", "4c", 0, 0.9394, 0.25], ["Se", "8f", 0, 0.3823, 0.5532]]}}, "notes_on_the_results": {"notes": ["Through its 4 Se, Rh shares edges with 4 U, and corners with 2 Rh (Rh–Se–Rh 104°). Through its 6 Se, U shares edges with 4 Rh and 2 U, and corners with 2 U (U–Se–U 138°). That count leaves out Cs.", "The relaxed crystal is itself among the listed phases, one from Alexandria.", "The magnetic order is undecided, since the lowest states are too close to rank with confidence."]}, "run_times": {"relaxation_and_ground_state": ["The learned potential PET-OMat, first guess at the structure, which DFT may not use (12 atoms): 9 s on 4 vCPUs (AMD EPYC).", "r²SCAN+rVV10 single point (12 atoms, 48 k-points, spin-polarised): 2.1 min on 4 vCPUs (Intel Xeon).", "r²SCAN+rVV10 single point, 4 runs (spin-polarised, light settings): from 18 s (12 atoms, 144 k-points) to 2.5 min (24 atoms, 72 k-points) on 16 vCPUs, summing to 4.9 min.", "r²SCAN+rVV10 relaxation (12 atoms, 120 k-points, spin-polarised, 7 steps): 4.7 min on 16 vCPUs (Intel Xeon).", "r²SCAN+rVV10 single point (12 atoms, 144 k-points, light settings): 25 s on 4 vCPUs (Intel Xeon).", "r²SCAN+rVV10 single point, 10 runs (spin-polarised): from 23 s (12 atoms, 144 k-points, light settings) to 77 s (24 atoms, 160 k-points) on 16 vCPUs (Intel Xeon), summing to 9.2 min.", "r²SCAN+rVV10 single point with band energies (24 atoms, 160 k-points, bands at 97 k-points, spin-polarised): 2.7 min on 16 vCPUs (Intel Xeon).", "r²SCAN+rVV10 single point with density of states (24 atoms, 32 k-points, 256-point k-mesh for the density of states, spin-polarised): 4.0 min on 16 vCPUs (Intel Xeon).", "r²SCAN+rVV10+SOC single point with density of states (24 atoms, 32 k-points, 256-point k-mesh for the density of states): 5.5 min on 16 vCPUs (Intel Xeon).", "Together these used 8.4 vCPU-hours."]}}